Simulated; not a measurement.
{"formula": "YTiNbO6", "space_group": "P-31c", "property": "orbital make-up of the electronic states", "method": {"name": "r²SCAN, with Löwdin's projections of the states", "program": "our DFT code", "known_error": "In our tests on 61 crystals, our DFT code and VASP agreed within 0.05 eV on a centre and 1 point on a share nine times in ten, but another choice of orbitals often changes a share by 10 to 60% of itself, and typically moves a centre by 0.1 eV, or by 0.3 for an early metal's d and 0.7 for a metal's p."}, "notes": ["Our DFT code projects the states on free atoms' orbitals, made orthogonal by Löwdin's method, and our own script averages over energy, so counts and shares are approximate.", "A shell's centre is the mean energy of the middle 80% of its filled states, over all its element's atoms, and its marks are the means around their 10% and 90% points. Its count includes its share of the bonds, so a formally empty shell has one too.", "What a shell has below the lowest energy that is counted, as in the 2s bands of N, O and F, is left out, so its count can be short.", "Energies are from the valence-band top, and states are counted down to −12 eV. A shell may have gaps between its marks, so its centre is a mean and needn't be a level. Weight in a distant band can pull a mark far out, and the centre too.", "The shares of the highest filled and the lowest empty state are means over any states that are degenerate with them. Those within 0.3 eV can differ, since a flatter band nearby can outweigh that state.", "The rest of the states lies in shells that aren't named, such as most elements' outer s, or in no orbital, as between the atoms. Most metals' empty p shells aren't projected on, so their neighbours' counts and shares take in part of that weight.", "The d shell of Y is wide enough to take in part of the neighbours' states, so its weight in the filled states can be too high.", "The remaining notes are on the crystal's structure and ground state.", "In a wide-gap oxide of Ti, V, Nb, Ta, Mo or W, the gap in r²SCAN is typically 0 to 15% below the measured edge of absorption, by our tests."], "caution": "The crystal's structure or ground state is in some doubt; see the notes after the results.", "structure": {"cell": {"a": 5.166, "c": 9.671}, "sites": [["Y", "2b", 0, 0, 0], ["Ti", "2c", "1/3", "2/3", 0.25], ["Nb", "2d", "2/3", "1/3", 0.25], ["O", "12i", 0.0036, 0.3622, 0.1395]], "relaxed_in": "r²SCAN", "starting_structure": "a calculated one from the Alexandria database"}, "values": {"filled_shells": {"Y 4d": {"electrons_per_atom": 1.0, "centre_eV": -2.63, "lower_mark_eV": -4.0, "upper_mark_eV": -0.7}, "Ti 3d": {"electrons_per_atom": 1.9, "centre_eV": -2.9, "lower_mark_eV": -4.0, "upper_mark_eV": -1.3}, "Nb 4d": {"electrons_per_atom": 2.5, "centre_eV": -3.49, "lower_mark_eV": -4.2, "upper_mark_eV": -1.6}, "O 2p": {"electrons_per_atom": 4.9, "centre_eV": -1.93, "lower_mark_eV": -3.9, "upper_mark_eV": -0.4}}, "shares_within_0.3_eV_of_the_valence_band_top_percent": {"O 2p": 95, "Y 4d": 1, "Ti 3d": 1, "Nb 4d": 1, "the rest": 1}, "shares_within_0.3_eV_of_the_conduction_band_bottom_percent": {"Ti 3d": 57, "Nb 4d": 22, "O 2p": 15, "Y 4d": 3, "the rest": 3}, "shares_of_the_highest_filled_state_percent": {"O 2p": 98, "the rest": 1}, "shares_of_the_lowest_empty_state_percent": {"Ti 3d": 51, "Nb 4d": 24, "O 2p": 15, "Y 4d": 5, "the rest": 4}}, "ground_state": {"method": "r²SCAN", "program": "our DFT code", "energy_above_hull_meV_per_atom": 48, "magnetic_order": "none"}, "notes_on_the_results": {"notes": ["The remaining notes are on the crystal's structure and ground state.", "Another structure of this formula, one from the Materials Project in space group P2_1/c, lies 41 meV per atom below the crystal."]}, "run_times": {"this_property": ["Our DFT code, r²SCAN single point with density of states (18 atoms, 108 k-points, 1,014-point k-mesh for the density of states): 18 s on 16 vCPUs (AMD EPYC)."]}}